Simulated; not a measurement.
{"series": "Ions by the loss of Cl from AsClX, in the gas", "what_changes": "the ligand X", "about": "These values are gathered from the members' own records, and the series may have further members that aren't given here. A pair of members is compared in the methods that have both. The methods disagree on it if two put it in opposite orders, each by more than any stated margin, and it's otherwise too close to tell if one is within that margin. Signs are counted likewise. A percentage is null where the mean size is within the margin. Agreement between methods doesn't show that they're right.", "quantities": [{"quantity": "the threshold at 0 K of dissociative attachment, with the electron on what is lost, in eV", "methods_and_checks": ["A threshold is the least energy that an electron has to bring for the parts at rest, with no barrier or resonance calculated, and a negative one means that the step gives out energy. Single points in PySCF, in a triple-zeta basis with diffuse functions (quadruple zeta for CCSD(T)), on ωB97X-D3(BJ) structures, with a shared spin–orbit shift and, unless the value is vertical, zero-point energy. A member may never have been made. Each ion has the lowest form that any start reached. Other isomers weren't searched for, and may lie lower. Thresholds of attachment aren't checked against measurements."], "members": [{"member": "e⁻ + AsFCl → AsF + Cl⁻ (X = F)", "ωB97M-V": -0.26, "PBE0-D3(BJ)": -0.17, "r²SCAN-D4": -0.17, "B2GP-PLYP-D3(BJ)": -0.27, "CCSD(T)": -0.31}, {"member": "e⁻ + AsCl2 → AsCl + Cl⁻ (X = Cl)", "ωB97M-V": -0.41, "PBE0-D3(BJ)": -0.31, "r²SCAN-D4": -0.33, "B2GP-PLYP-D3(BJ)": -0.41, "CCSD(T)": -0.46}, {"member": "e⁻ + AsClBr → AsBr + Cl⁻ (X = Br)", "ωB97M-V": -0.44, "PBE0-D3(BJ)": -0.34, "r²SCAN-D4": -0.36, "B2GP-PLYP-D3(BJ)": -0.43, "CCSD(T)": -0.49}], "agreement": {"margin": 0.05, "all methods": {"on_each_member's_sign": {"agree": 3, "disagree": 0}, "on_each_pair's_order": {"agree": 2, "disagree": 0, "too_close_to_tell": 1}}, "PBE0-D3(BJ) against ωB97M-V": {"on_each_member's_sign": {"agree": 3, "disagree": 0}, "on_each_pair's_order": {"agree": 2, "disagree": 0, "too_close_to_tell": 1}, "mean_difference": 0.0967, "mean_absolute_difference_as_percent_of_the_mean_size": 26.1, "mean_absolute_difference_in_changes_between_members_as_percent_of_their_mean_size": 5.6}, "r²SCAN-D4 against ωB97M-V": {"on_each_member's_sign": {"agree": 3, "disagree": 0}, "on_each_pair's_order": {"agree": 2, "disagree": 0, "too_close_to_tell": 1}, "mean_difference": 0.0833, "mean_absolute_difference_as_percent_of_the_mean_size": 22.5, "mean_absolute_difference_in_changes_between_members_as_percent_of_their_mean_size": 5.6}, "B2GP-PLYP-D3(BJ) against ωB97M-V": {"on_each_member's_sign": {"agree": 3, "disagree": 0}, "on_each_pair's_order": {"agree": 2, "disagree": 0, "too_close_to_tell": 1}, "mean_difference": 0.0, "mean_absolute_difference_as_percent_of_the_mean_size": 1.8, "mean_absolute_difference_in_changes_between_members_as_percent_of_their_mean_size": 11.1}, "CCSD(T) against ωB97M-V": {"on_each_member's_sign": {"agree": 3, "disagree": 0}, "on_each_pair's_order": {"agree": 2, "disagree": 0, "too_close_to_tell": 1}, "mean_difference": -0.05, "mean_absolute_difference_as_percent_of_the_mean_size": 13.5, "mean_absolute_difference_in_changes_between_members_as_percent_of_their_mean_size": 0.0}}}, {"quantity": "the threshold at 0 K of dissociative ionisation, in eV", "methods_and_checks": ["A threshold is the least energy that an electron has to bring for the parts at rest, with no barrier or resonance calculated, and a negative one means that the step gives out energy. Single points in PySCF, in a triple-zeta basis with diffuse functions (quadruple zeta for CCSD(T)), on ωB97X-D3(BJ) structures, with a shared spin–orbit shift and, unless the value is vertical, zero-point energy. A member may never have been made. Each ion has the lowest form that any start reached. Other isomers weren't searched for, and may lie lower. The check that follows covers only the members that are marked as within it. On 16 measured thresholds of dissociative ionisation (of halomethanes, three hydrides and three carbonyls), ωB97M-V is off by a mean of 0.25 eV (2.1%), which passes the limit of 3% that was set beforehand, as do its trends."], "members": [{"member": "e⁻ + AsFCl → AsF⁺ + Cl + 2 e⁻ (X = F)", "ωB97M-V": 12.56, "PBE0-D3(BJ)": 12.75, "r²SCAN-D4": 12.87, "B2GP-PLYP-D3(BJ)": 12.53, "CCSD(T)": 12.53}, {"member": "e⁻ + AsCl2 → AsCl⁺ + Cl + 2 e⁻ (X = Cl)", "ωB97M-V": 12.05, "PBE0-D3(BJ)": 12.2, "r²SCAN-D4": 12.29, "B2GP-PLYP-D3(BJ)": 12.01, "CCSD(T)": 12.02}, {"member": "e⁻ + AsClBr → AsBr⁺ + Cl + 2 e⁻ (X = Br)", "ωB97M-V": 11.84, "PBE0-D3(BJ)": 11.96, "r²SCAN-D4": 12.03, "B2GP-PLYP-D3(BJ)": 11.77, "CCSD(T)": 11.77}], "agreement": {"margin": 0.05, "all methods": {"on_each_member's_sign": {"agree": 3, "disagree": 0}, "on_each_pair's_order": {"agree": 3, "disagree": 0}}, "PBE0-D3(BJ) against ωB97M-V": {"on_each_member's_sign": {"agree": 3, "disagree": 0}, "on_each_pair's_order": {"agree": 3, "disagree": 0}, "mean_difference": 0.153, "mean_absolute_difference_as_percent_of_the_mean_size": 1.3, "mean_absolute_difference_in_changes_between_members_as_percent_of_their_mean_size": 9.7}, "r²SCAN-D4 against ωB97M-V": {"on_each_member's_sign": {"agree": 3, "disagree": 0}, "on_each_pair's_order": {"agree": 3, "disagree": 0}, "mean_difference": 0.247, "mean_absolute_difference_as_percent_of_the_mean_size": 2.0, "mean_absolute_difference_in_changes_between_members_as_percent_of_their_mean_size": 16.7}, "B2GP-PLYP-D3(BJ) against ωB97M-V": {"on_each_member's_sign": {"agree": 3, "disagree": 0}, "on_each_pair's_order": {"agree": 3, "disagree": 0}, "mean_difference": -0.0467, "mean_absolute_difference_as_percent_of_the_mean_size": 0.4, "mean_absolute_difference_in_changes_between_members_as_percent_of_their_mean_size": 5.6}, "CCSD(T) against ωB97M-V": {"on_each_member's_sign": {"agree": 3, "disagree": 0}, "on_each_pair's_order": {"agree": 3, "disagree": 0}, "mean_difference": -0.0433, "mean_absolute_difference_as_percent_of_the_mean_size": 0.4, "mean_absolute_difference_in_changes_between_members_as_percent_of_their_mean_size": 5.6}}}, {"quantity": "the threshold at 0 K of dissociative attachment, with the electron on what remains, in eV", "methods_and_checks": ["A threshold is the least energy that an electron has to bring for the parts at rest, with no barrier or resonance calculated, and a negative one means that the step gives out energy. Single points in PySCF, in a triple-zeta basis with diffuse functions (quadruple zeta for CCSD(T)), on ωB97X-D3(BJ) structures, with a shared spin–orbit shift and, unless the value is vertical, zero-point energy. A member may never have been made. Each ion has the lowest form that any start reached. Other isomers weren't searched for, and may lie lower. Thresholds of attachment aren't checked against measurements."], "members": [{"member": "e⁻ + AsFCl → AsF⁻ + Cl (X = F)", "ωB97M-V": 2.3, "PBE0-D3(BJ)": 2.37, "r²SCAN-D4": 2.42, "B2GP-PLYP-D3(BJ)": 2.29, "CCSD(T)": 2.23}, {"member": "e⁻ + AsCl2 → AsCl⁻ + Cl (X = Cl)", "ωB97M-V": 1.86, "PBE0-D3(BJ)": 1.96, "r²SCAN-D4": 2.0, "B2GP-PLYP-D3(BJ)": 1.86, "CCSD(T)": 1.78}, {"member": "e⁻ + AsClBr → AsBr⁻ + Cl (X = Br)", "ωB97M-V": 1.74, "PBE0-D3(BJ)": 1.85, "r²SCAN-D4": 1.9, "B2GP-PLYP-D3(BJ)": 1.76, "CCSD(T)": 1.65}], "agreement": {"margin": 0.05, "all methods": {"on_each_member's_sign": {"agree": 3, "disagree": 0}, "on_each_pair's_order": {"agree": 3, "disagree": 0}}, "PBE0-D3(BJ) against ωB97M-V": {"on_each_member's_sign": {"agree": 3, "disagree": 0}, "on_each_pair's_order": {"agree": 3, "disagree": 0}, "mean_difference": 0.0933, "mean_absolute_difference_as_percent_of_the_mean_size": 4.7, "mean_absolute_difference_in_changes_between_members_as_percent_of_their_mean_size": 7.1}, "r²SCAN-D4 against ωB97M-V": {"on_each_member's_sign": {"agree": 3, "disagree": 0}, "on_each_pair's_order": {"agree": 3, "disagree": 0}, "mean_difference": 0.14, "mean_absolute_difference_as_percent_of_the_mean_size": 7.1, "mean_absolute_difference_in_changes_between_members_as_percent_of_their_mean_size": 7.1}, "B2GP-PLYP-D3(BJ) against ωB97M-V": {"on_each_member's_sign": {"agree": 3, "disagree": 0}, "on_each_pair's_order": {"agree": 3, "disagree": 0}, "mean_difference": 0.00333, "mean_absolute_difference_as_percent_of_the_mean_size": 0.5, "mean_absolute_difference_in_changes_between_members_as_percent_of_their_mean_size": 5.4}, "CCSD(T) against ωB97M-V": {"on_each_member's_sign": {"agree": 3, "disagree": 0}, "on_each_pair's_order": {"agree": 3, "disagree": 0}, "mean_difference": -0.08, "mean_absolute_difference_as_percent_of_the_mean_size": 4.1, "mean_absolute_difference_in_changes_between_members_as_percent_of_their_mean_size": 3.6}}}]}